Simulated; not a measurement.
{"formula": "Y5Sn3", "space_group": "P6_3/mcm", "property": "relaxed structure and ground state", "method": {"name": "revPBE", "program": "dft", "in_general": "The crystal is relaxed with density functional theory in a plane-wave PAW code, using revPBE, a GGA functional, with spin. DFT starts from a learned potential's guess (PET-MAD or PET-OMat) where that lies near the starting structure, and from the starting structure too where the guess goes far. A few collinear magnetic orders are tried wherever a moment survives, and the relaxation keeps the starting symmetry unless such an order lowers it. All this is at 0 K, for perfectly ordered crystals, without zero-point energy, spin–orbit coupling, a Hubbard U or long-range dispersion forces."}, "structure": {"cell": {"a": 9.03, "c": 6.631}, "sites": [["Y", "4d", "1/3", "2/3", 0], ["Y", "6g", 0.2394, 0, 0.25], ["Sn", "6g", 0.6051, 0, 0.25]], "relaxed_in": "revPBE", "starting_structure": "a measured one from the Crystallography Open Database", "before_relaxation": {"space_group": "P6_3/mcm", "cell": {"a": 8.902, "c": 6.536}, "sites": [["Y", "4d", "1/3", "2/3", 0], ["Y", "6g", 0.25, 0, 0.25], ["Sn", "6g", 0.61, 0, 0.25]]}}, "values": {"volume_Å3_per_atom": 29.27, "density_g_per_cm3": 5.68, "formation_energy_eV_per_atom": -0.754, "band_gap_eV": 0.0, "magnetic_order": "none"}, "measured": ["Measured at an unlisted temperature: a = 8.902 Å and c = 6.536 Å (Acta Chemica Scandinavica 18, 2394, 1964; COD 1527516). The relaxed volume is 4.4% larger. In the measured cell, the relaxed fractional coordinates put every atom within 0.10 Å of its measured place."], "notes_on_the_results": {"notes": ["Relaxed Y₅Sn₃: space group P6_3/mcm, 16 atoms in the primitive cell, 29.27 Å³ per atom, 5.68 g/cm³", "Neighbours: Y1 has 6 Sn at 3.23 Å and 8 Y (2 at 3.32 and 6 at 3.88 Å). Y2 has 5 Sn (2 at 3.11, 1 at 3.30 and 2 at 3.60 Å) and 10 Y (2 at 3.74, 4 at 3.88 and 4 at 3.96 Å). Sn has 9 Y at 3.11 to 3.60 Å. The shortest Sn–Sn distance is 3.82 Å.", "Formation energy: −0.754 eV per atom, from hcp Y (space group P6_3/mmc) and grey Sn (space group Fd-3m).", "Magnetism: no moments. No lower state came from starting with parallel or opposed spins.", "Band gap (revPBE): none, so it is a metal. The density of states at the Fermi level, averaged over about 0.1 eV, is 0.60 per eV per atom."]}, "run_times": {"this_calculation": ["revPBE single point, 11 runs (16 atoms): from 8 s (96 k-points, light settings) to 46 s (96 k-points, spin-polarised, light settings) on 4 vCPUs (AMD EPYC), summing to 3.8 min.", "revPBE single point (16 atoms, 96 k-points, spin-polarised, light settings): 45 s on 16 vCPUs (Intel Xeon).", "revPBE relaxation (16 atoms, 150 k-points, 5 steps): 7 s on 16 vCPUs (AMD EPYC).", "revPBE single point with band energies (16 atoms, 150 k-points, bands at 68 k-points): 12 s on 16 vCPUs (AMD EPYC).", "Together these used 32 vCPU-minutes."]}}